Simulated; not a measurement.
{"formula": "Nb3In", "space_group": "Pm-3n", "property": "surface energy and work function", "of": {"face": "(1 1 0)", "terminations": ["In, with Nb at 0.94 Å beneath it as cut", "Nb, with Nb at 0.94 Å and Nb at 1.88 Å beneath it as cut"]}, "method": {"name": "r²SCAN on a slab", "program": "dft", "known_error": "In our r²SCAN tests, work functions were 0.2 eV too low on average and up to 0.7 (37 faces of 16 crystals), and five elements' mean surface energies within 21% of measurement; compounds' are untested."}, "notes": ["The surface stress is rough: in our test on one face of a metal, it went from 0.8 to 1.9 N/m with the mesh and the thickness.", "The slab's two sides differ, so its energy and stress are their means, and any pair of numbers is in the order of the terminations.", "The slab is bare and stoichiometric. A learned potential (PET-OMat) chose its cut and starting positions, from which r²SCAN relaxed it, with its middle held. A reconstruction may have been missed, and no other thickness was tried.", "The remaining notes are on the crystal's structure and ground state.", "A real form can lie above another if it is made at high pressure or temperature. DFT can also misrank two forms, as r²SCAN puts rutile above anatase, and hcp Co above bcc."], "values": {"mean_surface_energy_J_per_m2": 2.13, "work_function_eV": [4.53, 3.62], "mean_tensile_surface_stress_averaged_over_directions_N_per_m": 3.3, "outer_atoms_move_out_from_slab_middle_A": [{"In": -0.01}, {"Nb": -0.14}]}, "structure": {"cell": {"a": 5.306}, "sites": [["Nb", "6c", 0.25, 0, 0.5], ["In", "2a", 0, 0, 0]], "relaxed_in": "r²SCAN", "starting_structure": "a measured one from the Crystallography Open Database", "slab": {"atoms": 24, "thickness_A": 11.3, "surface_cell": {"a": 5.31, "b": 7.5, "gamma": 90.0}}}, "ground_state": {"method": "r²SCAN", "program": "dft", "energy_above_hull_meV_per_atom": 33, "magnetic_order": "none"}, "notes_on_the_results": {"notes": ["The cut breaks 30.1 Nb–In (2.97 Å) and 25.1 Nb–Nb (2.65 to 3.25 Å) bonds per nm², for the two new faces together.", "Another cut of this face gives 2.08 J/m², as the mean of its two sides.", "Another cut of this face gives 2.16 J/m².", "The remaining notes are on the crystal's structure and ground state.", "The crystal lies 33 meV per atom above another structure of this formula, one from Alexandria in space group P4/mmm."]}, "run_times": {"this_property": ["The learned potential PET-OMat, screening and relaxations of candidate slabs, 3 runs (at most 112 atoms): from 54 s (1 face) to 2.1 min (8 faces) on 16 vCPUs, summing to 4.0 min.", "r²SCAN relaxation in a fixed cell, 6 runs (cell with vacuum): from 3.5 min (24 atoms, 35 k-points, 5 steps) to 15 min (48 atoms, 21 k-points, 6 steps) on 16 vCPUs, summing to 45 min.", "r²SCAN single point, 8 runs: from 41 s (16 atoms, 832 k-points) to 4.5 min (48 atoms, 44 k-points, cell with vacuum) on 16 vCPUs, summing to 15 min.", "r²SCAN single point, 3 runs (8 atoms): from 33 s (1,573 k-points) to 2.8 min (1,440 k-points) on 4 vCPUs (Intel Xeon), summing to 4.9 min.", "Together these used 17 vCPU-hours.", "These runs were for 6 cuts of its faces together."]}}